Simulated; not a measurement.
{"material": "In₀.₃₇₅Al₀.₆₂₅N/In₀.₂₅Al₀.₇₅N on In₀.₃₇₅Al₀.₆₂₅N(0001)", "family": "junctions of wurtzite nitrides and oxides", "design": {"substrate": "In0.375Al0.625N", "face": "0001", "first": "In0.375Al0.625N", "second": "In0.25Al0.75N"}, "junction": "In₀.₃₇₅Al₀.₆₂₅N/In₀.₂₅Al₀.₇₅N on In₀.₃₇₅Al₀.₆₂₅N(0001)", "substrate": "In0.375Al0.625N", "face": "0001", "method": "VASP 6.6.1, with our DFT code for larger cells. Each layer is strained to the substrate's lattice and relaxed in r²SCAN+rVV10. Its band edges are HSE06's, plus the shift that spin–orbit coupling gives the valence edge in r²SCAN. A superlattice of the two, relaxed in r²SCAN, lines them up. An alloy's conduction edge is the centre of its lowest unfolded valley. For both layers, our DFT code then relaxed the small cell and several random ones of 256 atoms in r²SCAN+rVV10, under the same strain, and calculated their levels in HSE06. The random cells' mean edges take the place of the small cell's. They are lined up with that cell by the mean potential at their atoms. The two programs' energies are matched at the small cell's highest filled and lowest empty levels, and our DFT code's unfolded weights are scaled to match VASP's in the small cell. The superlattice, the spin–orbit shift and the structures that are shown are the small cell's.", "check_against_measurements": {"summary": "Against ten measured wurtzite junctions, all with GaN or ZnO as one side, changes in the barrier for holes were worse than predicting none. That comes from ScAlN on GaN, which missed a second-hand value (Jin et al., 2020, as quoted by Lonergan et al., 2026) by 0.79 eV. Our DFT code gives the same barrier within 0.01, and the cause is unchecked. Scandium was left out of these rules after that was seen. The other nine missed by 0.07 on average, where their measured barriers average only 0.11 and none is over 0.25, so they miss the bar too. Of four barriers for electrons, two came out at about half the measured value, and one at over twice it. Larger barriers are unchecked, and the gaps weren't scored.", "properties": {"barrier for electrons": {"bar": "missed, with only four measured junctions against the six needed, which were 0.18 eV off on barriers that average 0.33", "least_change_taken_as_resolved": "0.35 eV"}, "barrier for holes": {"bar": "missed, with an error in a change of 0.25 eV, or 0.09 without one junction with scandium, where predicting no change has 0.17 and the bar is half of that", "least_change_taken_as_resolved": "0.35 eV"}}, "failed": {"barrier for holes, counting one junction with scandium, which was then left out of the family": "an error in a change of 0.25 eV, against a bar of 0.09 and 0.17 for predicting no change"}}, "limits": "The atoms are at rest and the interfaces abrupt. Each layer is taken as coherent and uniform, whether or not it could be grown so. This method's gaps are mostly too small, by up to about 0.3 eV in cubic III–V compounds, 0.5 in cubic II–VI ones and 0.9 in ZnO, so it can close a narrow gap that is really open. On this polar face the layers' polarisation gives them fields. The barriers are the steps at the interfaces, without those. In both layers, the small cell lines indium up in a chain, which tends to lift and split its top valence levels. That is why the edges are from larger cells. The splitting and the structures that are shown, the superlattice's too, have the chain, and aren't the random alloy's. The random cells' standard errors are only from the scatter between them, and their edges aren't known to have converged with their size. In the first layer, the highest level of some random cells is a tail state with little of Γ's weight, and their band itself lies lower. The line-up is the mean over two cuts of the alloy's cell, of which the first is shown. The check against measurements was made without the larger cells, so it doesn't test that step.", "definition": "A barrier is the step in energy that a carrier meets in passing from the first layer into the second, as the mean of the superlattice's two interfaces. For electrons it is the second layer's conduction edge less the first's, and for holes the first layer's valence edge less the second's.", "barriers_eV": {"HSE06": {"electrons": 0.42, "holes": 0.103}, "HSE06 with spin–orbit coupling": {"electrons": 0.42, "holes": 0.102}}, "alignment_as_calculated": "of type I, with both carriers in the first layer, though its smaller barrier is near enough to zero for the method's error to change the type", "fields_along_0001_in_the_superlattices_layers_MV_per_cm": [-3.6, 1.1], "first_layer": {"material": "In0.375Al0.625N", "cell": "one special quasirandom structure of 32 atoms, and 12 random cells of 256 for its edges", "unstrained_a_by_Vegards_law_A": 3.267, "mean_strain_in_plane_percent": 0.0, "strain_along_growth_axis_percent": 0.44, "mean_tensile_stress_in_plane_GPa": 0.7, "mean_bond_lengths_A": {"Al–N": 1.925, "In–N": 2.12}, "band_gap_eV": {"HSE06": 2.874, "HSE06 with spin–orbit coupling": 2.876}, "standard_errors_of_the_random_cells_mean_eV": {"valence_edge": 0.022, "conduction_edge": 0.006, "gap": 0.026}, "small_cells_HSE06_valleys_above_its_own_conduction_edge_eV": {"Γ": [0.0], "U": [2.26, 2.24, 2.24], "K": [2.91], "M": [3.03, 3.01, 3.1]}, "small_cells_r2SCAN_splitting_of_top_two_valence_bands_by_strain_and_its_low_symmetry_eV": 0.016, "small_cells_own_highest_level_above_the_valence_edge_eV": 0.09, "structure_before_relaxing": {"cell_A": [[6.534, 0.0, 0.0], [-3.267, 5.659, 0.0], [0.0, 0.0, 10.498]], "symbols": ["In", "N", "Al", "N", "Al", "N", "In", "N", "Al", "N", "In", "N", "Al", "N", "Al", "N", "Al", "N", "Al", "N", "Al", "N", "In", "N", "Al", "N", "Al", "N", "In", "N", "In", "N"], "positions_A": [[0.0, 1.886, 1.312], [0.0, 1.886, 3.281], [1.634, 0.943, 3.937], [1.634, 0.943, 0.656], [0.0, 1.886, 6.561], [0.0, 1.886, 8.53], [1.634, 0.943, 9.186], [1.634, 0.943, 5.905], [-1.634, 4.716, 1.312], [-1.634, 4.716, 3.281], [0.0, 3.772, 3.937], [0.0, 3.772, 0.656], [-1.634, 4.716, 6.561], [-1.634, 4.716, 8.53], [0.0, 3.772, 9.186], [0.0, 3.772, 5.905], [3.267, 1.886, 1.312], [3.267, 1.886, 3.281], [4.9, 0.943, 3.937], [4.9, 0.943, 0.656], [3.267, 1.886, 6.561], [3.267, 1.886, 8.53], [4.9, 0.943, 9.186], [4.9, 0.943, 5.905], [1.634, 4.716, 1.312], [1.634, 4.716, 3.281], [3.267, 3.772, 3.937], [3.267, 3.772, 0.656], [1.634, 4.716, 6.561], [1.634, 4.716, 8.53], [3.267, 3.772, 9.186], [3.267, 3.772, 5.905]]}, "structure_after_relaxing": {"cell_A": [[6.534, 0.0, 0.0], [-3.267, 5.659, 0.0], [0.0, 0.0, 10.545]], "symbols": ["In", "N", "Al", "N", "Al", "N", "In", "N", "Al", "N", "In", "N", "Al", "N", "Al", "N", "Al", "N", "Al", "N", "Al", "N", "In", "N", "Al", "N", "Al", "N", "In", "N", "In", "N"], "positions_A": [[0.01, 1.891, 1.348], [0.013, 1.728, 3.462], [1.626, 0.917, 3.992], [1.783, 0.877, 0.773], [-0.016, 1.893, 6.529], [-0.01, 2.037, 8.46], [1.658, 0.943, 9.158], [1.632, 0.919, 5.925], [-1.63, 4.738, 1.364], [-1.75, 4.806, 3.252], [-0.016, 3.787, 3.942], [-0.025, 3.922, 0.634], [-1.63, 4.685, 6.532], [-1.525, 4.63, 8.431], [-0.029, 3.784, 9.195], [-0.12, 3.699, 6.034], [3.255, 1.866, 1.46], [3.255, 1.874, 3.377], [4.91, 0.941, 3.952], [4.746, 0.886, 0.835], [3.288, 1.9, 6.41], [3.268, 1.917, 8.268], [4.863, 0.976, 9.233], [4.913, 1.067, 5.851], [1.613, 4.729, 1.364], [1.751, 4.79, 3.28], [3.288, 3.789, 3.884], [3.265, 3.753, 0.915], [1.665, 4.703, 6.553], [1.517, 4.633, 8.668], [3.296, 3.741, 9.294], [3.41, 3.717, 5.793]]}}, "second_layer": {"material": "In0.25Al0.75N", "cell": "one special quasirandom structure of 32 atoms, and 6 random cells of 256 for its edges", "unstrained_a_by_Vegards_law_A": 3.212, "mean_strain_in_plane_percent": 1.71, "strain_along_growth_axis_percent": -0.72, "mean_tensile_stress_in_plane_GPa": 7.0, "mean_bond_lengths_A": {"Al–N": 1.93, "In–N": 2.123}, "band_gap_eV": {"HSE06": 3.397, "HSE06 with spin–orbit coupling": 3.398}, "standard_errors_of_the_random_cells_mean_eV": {"valence_edge": 0.011, "conduction_edge": 0.006, "gap": 0.014}, "small_cells_HSE06_valleys_above_its_own_conduction_edge_eV": {"Γ": [0.0], "U": [2.0, 1.99, 1.99], "K": [2.63], "M": [2.67, 2.64, 2.7]}, "small_cells_r2SCAN_splitting_of_top_two_valence_bands_by_strain_and_its_low_symmetry_eV": 0.031, "small_cells_own_highest_level_above_the_valence_edge_eV": -0.002, "structure_before_relaxing": {"cell_A": [[6.534, 0.0, 0.0], [-3.267, 5.659, 0.0], [0.0, 0.0, 10.207]], "symbols": ["In", "N", "Al", "N", "Al", "N", "Al", "N", "Al", "N", "In", "N", "Al", "N", "Al", "N", "Al", "N", "Al", "N", "In", "N", "Al", "N", "Al", "N", "Al", "N", "In", "N", "Al", "N"], "positions_A": [[0.0, 1.886, 1.276], [0.0, 1.886, 3.19], [1.634, 0.943, 3.828], [1.634, 0.943, 0.638], [0.0, 1.886, 6.38], [0.0, 1.886, 8.294], [1.634, 0.943, 8.932], [1.634, 0.943, 5.742], [-1.634, 4.716, 1.276], [-1.634, 4.716, 3.19], [0.0, 3.772, 3.828], [0.0, 3.772, 0.638], [-1.634, 4.716, 6.38], [-1.634, 4.716, 8.294], [0.0, 3.772, 8.932], [0.0, 3.772, 5.742], [3.267, 1.886, 1.276], [3.267, 1.886, 3.19], [4.9, 0.943, 3.828], [4.9, 0.943, 0.638], [3.267, 1.886, 6.38], [3.267, 1.886, 8.294], [4.9, 0.943, 8.932], [4.9, 0.943, 5.742], [1.634, 4.716, 1.276], [1.634, 4.716, 3.19], [3.267, 3.772, 3.828], [3.267, 3.772, 0.638], [1.634, 4.716, 6.38], [1.634, 4.716, 8.294], [3.267, 3.772, 8.932], [3.267, 3.772, 5.742]]}, "structure_after_relaxing": {"cell_A": [[6.534, 0.0, 0.0], [-3.267, 5.659, 0.0], [0.0, 0.0, 10.238]], "symbols": ["In", "N", "Al", "N", "Al", "N", "Al", "N", "Al", "N", "In", "N", "Al", "N", "Al", "N", "Al", "N", "Al", "N", "In", "N", "Al", "N", "Al", "N", "Al", "N", "In", "N", "Al", "N"], "positions_A": [[0.015, 1.879, 1.197], [0.017, 1.75, 3.304], [1.61, 0.912, 3.82], [1.77, 0.867, 0.584], [-0.008, 1.853, 6.421], [-0.011, 1.861, 8.39], [1.645, 0.921, 8.945], [1.513, 0.854, 5.755], [-1.635, 4.742, 1.213], [-1.744, 4.81, 3.098], [-0.021, 3.794, 3.826], [-0.016, 3.925, 0.611], [-1.659, 4.712, 6.418], [-1.672, 4.711, 8.353], [-0.025, 3.788, 8.939], [-0.126, 3.694, 5.976], [3.258, 1.863, 1.255], [3.256, 1.876, 3.21], [4.925, 0.938, 3.771], [4.765, 0.884, 0.639], [3.273, 1.903, 6.349], [3.265, 1.9, 8.501], [4.874, 0.936, 9.005], [5.039, 1.012, 5.655], [1.627, 4.735, 1.209], [1.746, 4.79, 3.127], [3.288, 3.807, 3.701], [3.273, 3.764, 0.701], [1.685, 4.717, 6.414], [1.647, 4.71, 8.555], [3.272, 3.768, 9.037], [3.427, 3.862, 5.59]]}}, "superlattice_before_relaxing": {"cell_A": [[6.534, 0.0, 0.0], [-3.267, 5.659, 0.0], [0.0, 0.0, 31.174]], "symbols": ["In", "N", "Al", "N", "Al", "N", "In", "N", "Al", "N", "In", "N", "Al", "N", "Al", "N", "Al", "N", "Al", "N", "Al", "N", "In", "N", "Al", "N", "Al", "N", "In", "N", "In", "N", "In", "N", "Al", "N", "Al", "N", "In", "N", "Al", "N", "Al", "N", "Al", "N", "Al", "N", "In", "N", "Al", "N", "Al", "N", "Al", "N", "Al", "N", "In", "N", "Al", "N", "Al", "N", "Al", "N", "Al", "N", "In", "N", "Al", "N", "Al", "N", "Al", "N", "In", "N", "Al", "N", "In", "N", "Al", "N", "Al", "N", "In", "N", "Al", "N", "Al", "N", "Al", "N", "Al", "N"], "positions_A": [[0.01, 1.891, 1.348], [0.013, 1.728, 3.462], [1.626, 0.917, 3.992], [1.783, 0.877, 0.773], [-0.016, 1.893, 6.529], [-0.01, 2.037, 8.46], [1.658, 0.943, 9.158], [1.632, 0.919, 5.925], [-1.63, 4.738, 1.364], [-1.75, 4.806, 3.252], [-0.016, 3.787, 3.942], [-0.025, 3.922, 0.634], [-1.63, 4.685, 6.532], [-1.525, 4.63, 8.431], [-0.029, 3.784, 9.195], [-0.12, 3.699, 6.034], [3.255, 1.866, 1.46], [3.255, 1.874, 3.377], [4.91, 0.941, 3.952], [4.746, 0.886, 0.835], [3.288, 1.9, 6.41], [3.268, 1.917, 8.268], [4.863, 0.976, 9.233], [4.913, 1.067, 5.851], [1.613, 4.729, 1.364], [1.751, 4.79, 3.28], [3.288, 3.789, 3.884], [3.265, 3.753, 0.915], [1.665, 4.703, 6.553], [1.517, 4.633, 8.668], [3.296, 3.741, 9.294], [3.41, 3.717, 5.793], [0.01, 1.891, 11.893], [0.013, 1.728, 14.007], [1.626, 0.917, 14.537], [1.783, 0.877, 11.317], [-1.63, 4.738, 11.908], [-1.75, 4.806, 13.796], [-0.016, 3.787, 14.487], [-0.025, 3.922, 11.179], [3.255, 1.866, 12.004], [3.255, 1.874, 13.921], [4.91, 0.941, 14.497], [4.746, 0.886, 11.379], [1.613, 4.729, 11.908], [1.751, 4.79, 13.825], [3.288, 3.789, 14.429], [3.265, 3.753, 11.46], [0.015, 1.879, 17.014], [0.017, 1.75, 19.121], [1.61, 0.912, 19.636], [1.77, 0.867, 16.4], [-0.008, 1.853, 22.237], [-0.011, 1.861, 24.207], [1.645, 0.921, 24.762], [1.513, 0.854, 21.572], [-1.635, 4.742, 17.03], [-1.744, 4.81, 18.915], [-0.021, 3.794, 19.642], [-0.016, 3.925, 16.428], [-1.659, 4.712, 22.235], [-1.672, 4.711, 24.17], [-0.025, 3.788, 24.756], [-0.126, 3.694, 21.793], [3.258, 1.863, 17.072], [3.256, 1.876, 19.027], [4.925, 0.938, 19.588], [4.765, 0.884, 16.456], [3.273, 1.903, 22.166], [3.265, 1.9, 24.318], [4.874, 0.936, 24.822], [5.039, 1.012, 21.472], [1.627, 4.735, 17.026], [1.746, 4.79, 18.944], [3.288, 3.807, 19.518], [3.273, 3.764, 16.518], [1.685, 4.717, 22.231], [1.647, 4.71, 24.371], [3.272, 3.768, 24.854], [3.427, 3.862, 21.407], [0.015, 1.879, 27.252], [0.017, 1.75, 29.359], [1.61, 0.912, 29.874], [1.77, 0.867, 26.639], [-1.635, 4.742, 27.268], [-1.744, 4.81, 29.153], [-0.021, 3.794, 29.881], [-0.016, 3.925, 26.666], [3.258, 1.863, 27.31], [3.256, 1.876, 29.265], [4.925, 0.938, 29.826], [4.765, 0.884, 26.694], [1.627, 4.735, 27.264], [1.746, 4.79, 29.182], [3.288, 3.807, 29.756], [3.273, 3.764, 26.756]]}, "superlattice_after_relaxing": {"cell_A": [[6.534, 0.0, 0.0], [-3.267, 5.659, 0.0], [0.0, 0.0, 31.174]], "symbols": ["In", "N", "Al", "N", "Al", "N", "In", "N", "Al", "N", "In", "N", "Al", "N", "Al", "N", "Al", "N", "Al", "N", "Al", "N", "In", "N", "Al", "N", "Al", "N", "In", "N", "In", "N", "In", "N", "Al", "N", "Al", "N", "In", "N", "Al", "N", "Al", "N", "Al", "N", "Al", "N", "In", "N", "Al", "N", "Al", "N", "Al", "N", "Al", "N", "In", "N", "Al", "N", "Al", "N", "Al", "N", "Al", "N", "In", "N", "Al", "N", "Al", "N", "Al", "N", "In", "N", "Al", "N", "In", "N", "Al", "N", "Al", "N", "In", "N", "Al", "N", "Al", "N", "Al", "N", "Al", "N"], "positions_A": [[0.012, 1.807, 1.271], [0.02, 1.729, 3.401], [1.632, 0.931, 3.928], [1.802, 0.845, 0.633], [-0.011, 1.908, 6.464], [-0.004, 2.048, 8.411], [1.652, 0.95, 9.138], [1.641, 0.933, 5.87], [-1.652, 4.741, 1.327], [-1.776, 4.823, 3.211], [-0.006, 3.8, 3.823], [0.009, 3.916, 0.929], [-1.62, 4.694, 6.471], [-1.517, 4.643, 8.383], [-0.027, 3.79, 9.15], [-0.117, 3.709, 5.948], [3.271, 1.858, 1.304], [3.272, 1.885, 3.264], [4.921, 0.958, 3.905], [4.748, 0.842, 0.642], [3.289, 1.903, 6.381], [3.266, 1.914, 8.244], [4.875, 0.985, 9.195], [4.911, 1.081, 5.807], [1.668, 4.737, 1.348], [1.796, 4.813, 3.252], [3.299, 3.789, 3.853], [3.271, 3.761, 0.679], [1.658, 4.711, 6.494], [1.517, 4.643, 8.623], [3.3, 3.752, 9.238], [3.412, 3.715, 5.762], [-0.005, 1.906, 11.914], [-0.007, 1.742, 14.071], [1.659, 0.916, 14.478], [1.766, 0.885, 11.319], [-1.642, 4.733, 11.887], [-1.766, 4.789, 13.792], [-0.006, 3.831, 14.515], [-0.033, 3.924, 11.154], [3.254, 1.885, 11.964], [3.256, 1.896, 13.881], [4.861, 0.912, 14.477], [4.747, 0.895, 11.353], [1.61, 4.73, 11.864], [1.746, 4.785, 13.779], [3.256, 3.79, 14.447], [3.261, 3.763, 11.411], [0.005, 1.82, 16.996], [0.013, 1.746, 19.121], [1.604, 0.919, 19.655], [1.791, 0.848, 16.365], [-0.011, 1.859, 22.265], [-0.012, 1.863, 24.246], [1.635, 0.92, 24.827], [1.51, 0.857, 21.594], [-1.654, 4.743, 17.057], [-1.771, 4.818, 18.938], [-0.022, 3.798, 19.622], [0.0, 3.922, 16.65], [-1.657, 4.712, 22.266], [-1.668, 4.711, 24.212], [-0.028, 3.781, 24.82], [-0.13, 3.696, 21.794], [3.262, 1.859, 17.039], [3.262, 1.884, 19.016], [4.929, 0.948, 19.621], [4.743, 0.845, 16.377], [3.267, 1.898, 22.221], [3.261, 1.893, 24.377], [4.879, 0.936, 24.875], [5.032, 1.016, 21.504], [1.652, 4.737, 17.077], [1.77, 4.804, 18.98], [3.289, 3.806, 19.567], [3.262, 3.769, 16.416], [1.671, 4.717, 22.268], [1.64, 4.708, 24.417], [3.271, 3.769, 24.897], [3.42, 3.855, 21.453], [0.002, 1.87, 27.381], [0.001, 1.738, 29.527], [1.668, 0.914, 29.923], [1.754, 0.862, 26.717], [-1.65, 4.727, 27.348], [-1.767, 4.788, 29.246], [0.003, 3.833, 29.955], [-0.021, 3.912, 26.741], [3.26, 1.871, 27.352], [3.263, 1.888, 29.291], [4.867, 0.91, 29.921], [4.77, 0.881, 26.748], [1.635, 4.728, 27.319], [1.764, 4.785, 29.229], [3.264, 3.781, 29.89], [3.273, 3.764, 26.793]]}, "run_times": ["r²SCAN+rVV10 relaxation of the 32-atom cell in our DFT code, 2 runs (32 atoms): 20 to 35 s each on 16 vCPUs (Intel Xeon).", "HSE06 levels of the 32-atom cell in our DFT code, 2 runs (32 atoms): 28 to 36 s each on 16 vCPUs (Intel Xeon).", "r²SCAN+rVV10 relaxation of a random cell of 256 atoms in our DFT code, 18 runs (256 atoms): 114 to 315 s each on 32 vCPUs (AMD EPYC, Intel Xeon).", "HSE06 levels of a random cell of 256 atoms in our DFT code, 12 runs (256 atoms): 106 to 236 s each on 32 vCPUs (AMD EPYC, Intel Xeon).", "HSE06 levels of a random cell of 256 atoms in our DFT code, 6 runs (256 atoms): 14 to 21 s each on one H100."]}